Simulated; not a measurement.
{"formula": "Ag3SeF2", "space_group": "Immm", "property": "optical response and colour of a metal", "method": {"name": "r²SCAN", "program": "dft", "known_error": "In our tests on 21 metals, its reflectance near 633 nm missed the measured one by 4 percentage points in the median, but by 19 to 28 in copper, TiN and AuAl₂, and in an earlier test by 38 in VN."}, "notes": ["The spectrum is that of independent particles, without local fields or spin–orbit coupling. The free electrons' damping isn't calculated, but taken as 0.1 eV. The transitions between bands are smeared by 0.1 eV, and their lifetimes, which would smooth peaks and dips, are left out.", "A reflectance is a flat surface's at normal incidence, and the colour is that of its mirror reflection in daylight. They and ε are means over polarisations. The film is free-standing and has that mean ε, and the sunlight is AM1.5G. The sphere is far smaller than the wavelength, and a value for a range is a mean over photon energy.", "The lowest plasmon is taken as the first energy at which ε₁ rises through zero with an ε₂ under 2, or under 5 if that zero is sharp. The strongest peak of energy loss can lie far higher."], "caution": "Some of these results are doubtful; see the notes after them.", "values": {"unscreened_plasma_energy_of_free_electrons_eV": 3.2, "least_unscreened_plasma_energy_over_polarisations_eV": 0.84, "polarisation_of_plasmon_and_onset": "along a", "lowest_plasmon_eV": 2.73, "interband_onset_eV": 0.35, "width_of_clear_window_above_plasmon_eV": 0.35, "reflectance_percent": {"450 nm": 21, "550 nm": 27, "633 nm": 36, "650 nm": 38}, "permittivity_at_633_nm": {"ε1": 5.1, "ε2": 4.7}, "interband_ε2": {"0.5 eV": 6.6, "0.75 eV": 3.5, "1 eV": 0.89, "1.25 eV": 1.1, "1.5 eV": 1.1, "2 eV": 4.9, "3 eV": 3.4, "5 eV": 4.8}, "colour_CIELAB": {"L*": 61, "a*": 1, "b*": 10, "C*": 10}, "sunlight_absorbed_by_an_opaque_piece_percent": 64, "daylight_through_a_10_nm_film_percent": 70, "width_of_hyperbolic_range_eV": 1.66, "absorption_of_a_small_sphere_in_water_um2_per_um3": {"400 to 700 nm": 21, "700 to 1350 nm": 5.2}, "mean_interband_ε2_from_800_to_2500_nm": 2.5}, "structure": {"cell": {"a": 3.452, "b": 5.237, "c": 11.125}, "sites": [["Ag", "2a", 0, 0, 0], ["Ag", "4i", 0, 0, 0.3228], ["Se", "2d", 0.5, 0, 0.5], ["F", "4j", 0.5, 0, 0.1841]], "relaxed_in": "r²SCAN", "starting_structure": "a calculated one from the Alexandria database"}, "ground_state": {"method": "r²SCAN", "program": "dft", "energy_above_hull_meV_per_atom": 0, "magnetic_order": "none"}, "notes_on_the_results": {"notes": ["The free electrons' plasma energy is 3.20 eV (5.4 along a, 1.1 along b and 0.8 along c). The plasmon is given for light polarised along a, where the crystal conducts best. With the transitions between bands, the lowest plasmon lies at 2.73 eV, where that polarisation's ε₁ rises through zero and ε₂, with the free electrons' part, is 0.92. By axis, the lowest plasmons are: 2.73 eV along a, 0.41 eV along b and none under 8 eV (a zero at 0.23 eV is too damped) along c.", "Up to 8 eV, the mean ε₂ of the transitions between bands has local peaks of 8.1 at 0.6 eV, 4.9 at 2.0 eV, 6.5 at 4.0 eV and 5.2 at 5.2 eV. For light polarised along a, the ε₂ of the transitions between bands first reaches 1 at 0.35 eV. It stays under 1 from the plasmon up to 3.08 eV, which is a clear window of 0.35 eV.", "At 633 nm, by axis, ε is −2.2 + 2.2i along a, 6.3 + 0.44i along b and 11 + 11i along c. Depending on the polarisation, it reflects 51% along a, 19% along b and 40% along c, a contrast of 33 points by the unrounded values.", "Between 0.5 and 5 eV, a small sphere of it in water absorbs with its most prominent peak at 1.83 eV, where its cross-section for each volume is 39 μm² per μm³ and ε is −3.6 + 1.7i for the polarisation that absorbs most. The sphere's plasmon needs ε₁ near −3.5 and a small ε₂.", "From 0.3 eV, the lowest energy that is looked at, to 1.96 eV the crystal is hyperbolic: ε₁ is negative for one polarisation and positive for another, and in both larger in size than ε₂. The loss matters least at 0.96 eV, where ε is −29 + 5.0i along a, 4.6 + 0.50i along b and 6.6 + 0.80i along c. Its upper end is set by the negative ε₁, and just beyond it ε is −2.1 + 2.2i along a.", "r²SCAN puts the filled d bands of Ag too high, so any transitions from them begin too low, in a true metal by some tenths of an eV. Its free electrons move almost only along one direction. Such a metal often opens a gap by a Peierls distortion, which needs a larger cell or less symmetry than the relaxation allows."]}, "run_times": {"this_property": ["r²SCAN single point with independent-particle optics (6 atoms, 648 k-points, 324-point k-mesh for the optics, 75 bands, k·p interpolation between the k-points): 49 s on 4 vCPUs (AMD EPYC)."]}}